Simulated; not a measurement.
{"series": "The ions of HfCp₂₋ₙBrₙ, in the gas", "what_changes": "the number of Cp ligands that Br replaces, n", "about": "These values are gathered from the members' own records, and the series may have further members that aren't given here. A pair of members is compared in the methods that have both. The methods disagree on it if two put it in opposite orders, each by more than any stated margin, and it's otherwise too close to tell if one is within that margin. Signs are counted likewise. A percentage is null where the mean size is within the margin. Agreement between methods doesn't show that they're right.", "quantities": [{"quantity": "the vertical ionisation energy, in eV", "methods_and_checks": ["Single points in PySCF, in a triple-zeta basis with diffuse functions (quadruple zeta for CCSD(T)), on ωB97X-D3(BJ) structures, with a shared spin–orbit shift and, unless the value is vertical, zero-point energy. A member may never have been made. The check that follows covers only the members that are marked as within it. On 24 measured vertical ionisation energies of transition metals' compounds (d⁰ and d¹⁰ halides and oxides, metallocenes and two carbonyls), ωB97M-V is off by a mean of 0.22 eV (2.3%), which passes the limit of 5% that was set beforehand, as do its trends."], "members": [{"member": "HfCp2", "note": "The singlet of HfCp2 lies too close to its triplet to be sure of its spin.", "ωB97M-V": 5.37, "PBE0-D3(BJ)": 5.5, "r²SCAN-D4": 5.61, "B2GP-PLYP-D3(BJ)": 5.45}, {"member": "HfCpBr", "note": "The methods disagree on the spin of HfCpBr: the triplet is lower in r²SCAN-D4, by up to 0.04 eV. The relaxed HfCpBr is taken as the singlet in every method. In ωB97M-V, HfCpBr is a mixture of spins (⟨S²⟩ is 0.48, against 0.00 for a pure singlet), and no energy is corrected for that.", "ωB97M-V": 6.75, "PBE0-D3(BJ)": 6.68, "r²SCAN-D4": 6.79, "B2GP-PLYP-D3(BJ)": 6.59, "CCSD(T)": 6.69}, {"member": "HfBr2", "note": "In ωB97M-V, HfBr2 is a mixture of spins (⟨S²⟩ is 0.19, against 0.00 for a pure singlet), and no energy is corrected for that.", "ωB97M-V": 8.16, "PBE0-D3(BJ)": 7.94, "r²SCAN-D4": 8.03, "B2GP-PLYP-D3(BJ)": 7.88, "CCSD(T)": 8.0}], "agreement": {"margin": 0.05, "all methods": {"on_each_member's_sign": {"agree": 3, "disagree": 0}, "on_each_pair's_order": {"agree": 3, "disagree": 0}}, "PBE0-D3(BJ) against ωB97M-V": {"on_each_member's_sign": {"agree": 3, "disagree": 0}, "on_each_pair's_order": {"agree": 3, "disagree": 0}, "mean_difference": -0.0533, "mean_absolute_difference_as_percent_of_the_mean_size": 2.1, "mean_absolute_difference_in_changes_between_members_as_percent_of_their_mean_size": 12.5}, "r²SCAN-D4 against ωB97M-V": {"on_each_member's_sign": {"agree": 3, "disagree": 0}, "on_each_pair's_order": {"agree": 3, "disagree": 0}, "mean_difference": 0.05, "mean_absolute_difference_as_percent_of_the_mean_size": 2.0, "mean_absolute_difference_in_changes_between_members_as_percent_of_their_mean_size": 13.3}, "B2GP-PLYP-D3(BJ) against ωB97M-V": {"on_each_member's_sign": {"agree": 3, "disagree": 0}, "on_each_pair's_order": {"agree": 3, "disagree": 0}, "mean_difference": -0.12, "mean_absolute_difference_as_percent_of_the_mean_size": 2.6, "mean_absolute_difference_in_changes_between_members_as_percent_of_their_mean_size": 12.9}, "CCSD(T) against ωB97M-V": {"on_each_member's_sign": {"agree": 2, "disagree": 0}, "on_each_pair's_order": {"agree": 1, "disagree": 0}, "mean_difference": -0.11, "mean_absolute_difference_as_percent_of_the_mean_size": 1.5, "mean_absolute_difference_in_changes_between_members_as_percent_of_their_mean_size": 7.1}}}, {"quantity": "the adiabatic ionisation energy, in eV", "methods_and_checks": ["Single points in PySCF, in a triple-zeta basis with diffuse functions (quadruple zeta for CCSD(T)), on ωB97X-D3(BJ) structures, with a shared spin–orbit shift and, unless the value is vertical, zero-point energy. A member may never have been made. Each ion has the lowest form that any start reached. Other isomers weren't searched for, and may lie lower. The check that follows covers only the members that are marked as within it. On 23 measured adiabatic ionisation energies of transition metals' compounds (small oxides, carbonyls, Cp compounds and three monofluorides), ωB97M-V is off by a mean of 0.22 eV (2.9%), which passes the limit of 5% that was set beforehand, as do its trends."], "members": [{"member": "HfCp2", "note": "The singlet of HfCp2 lies too close to its triplet to be sure of its spin.", "ωB97M-V": 5.23, "PBE0-D3(BJ)": 5.31, "r²SCAN-D4": 5.39, "B2GP-PLYP-D3(BJ)": 5.29}, {"member": "HfCpBr", "note": "The methods disagree on the spin of HfCpBr: the triplet is lower in r²SCAN-D4, by up to 0.04 eV. The relaxed HfCpBr is taken as the singlet in every method. In ωB97M-V, HfCpBr is a mixture of spins (⟨S²⟩ is 0.48, against 0.00 for a pure singlet), and no energy is corrected for that.", "ωB97M-V": 6.53, "PBE0-D3(BJ)": 6.39, "r²SCAN-D4": 6.4, "B2GP-PLYP-D3(BJ)": 6.41, "CCSD(T)": 6.52}, {"member": "HfBr2", "note": "In ωB97M-V, HfBr2 is a mixture of spins (⟨S²⟩ is 0.19, against 0.00 for a pure singlet), and no energy is corrected for that.", "ωB97M-V": 7.57, "PBE0-D3(BJ)": 7.29, "r²SCAN-D4": 7.24, "B2GP-PLYP-D3(BJ)": 7.32, "CCSD(T)": 7.5}], "agreement": {"margin": 0.05, "all methods": {"on_each_member's_sign": {"agree": 3, "disagree": 0}, "on_each_pair's_order": {"agree": 3, "disagree": 0}}, "PBE0-D3(BJ) against ωB97M-V": {"on_each_member's_sign": {"agree": 3, "disagree": 0}, "on_each_pair's_order": {"agree": 3, "disagree": 0}, "mean_difference": -0.113, "mean_absolute_difference_as_percent_of_the_mean_size": 2.6, "mean_absolute_difference_in_changes_between_members_as_percent_of_their_mean_size": 15.4}, "r²SCAN-D4 against ωB97M-V": {"on_each_member's_sign": {"agree": 3, "disagree": 0}, "on_each_pair's_order": {"agree": 3, "disagree": 0}, "mean_difference": -0.1, "mean_absolute_difference_as_percent_of_the_mean_size": 3.2, "mean_absolute_difference_in_changes_between_members_as_percent_of_their_mean_size": 20.9}, "B2GP-PLYP-D3(BJ) against ωB97M-V": {"on_each_member's_sign": {"agree": 3, "disagree": 0}, "on_each_pair's_order": {"agree": 3, "disagree": 0}, "mean_difference": -0.103, "mean_absolute_difference_as_percent_of_the_mean_size": 2.2, "mean_absolute_difference_in_changes_between_members_as_percent_of_their_mean_size": 13.2}, "CCSD(T) against ωB97M-V": {"on_each_member's_sign": {"agree": 2, "disagree": 0}, "on_each_pair's_order": {"agree": 1, "disagree": 0}, "mean_difference": -0.04, "mean_absolute_difference_as_percent_of_the_mean_size": 0.6, "mean_absolute_difference_in_changes_between_members_as_percent_of_their_mean_size": 5.8}}}, {"quantity": "the adiabatic electron affinity, in eV", "methods_and_checks": ["Single points in PySCF, in a triple-zeta basis with diffuse functions (quadruple zeta for CCSD(T)), on ωB97X-D3(BJ) structures, with a shared spin–orbit shift and, unless the value is vertical, zero-point energy. A member may never have been made. Each ion has the lowest form that any start reached. Other isomers weren't searched for, and may lie lower. The check that follows covers only the members that are marked as within it. On 36 measured adiabatic electron affinities of transition metals' compounds (mostly oxides and carbonyls, with only two halides), ωB97M-V is off by a mean of 0.20 eV (9.8%), which passes the limit of 12% that was set beforehand, as do its trends."], "members": [{"member": "HfCp2", "note": "HfCp2⁻ holds its electron so weakly that more diffuse functions might bind it markedly more. The singlet of HfCp2 lies too close to its triplet to be sure of its spin.", "ωB97M-V": 0.09, "PBE0-D3(BJ)": 0.3, "r²SCAN-D4": 0.37, "B2GP-PLYP-D3(BJ)": 0.19}, {"member": "HfCpBr", "note": "The methods disagree on the spin of HfCpBr: the triplet is lower in r²SCAN-D4, by up to 0.04 eV. The relaxed HfCpBr is taken as the singlet in every method. In ωB97M-V, HfCpBr is a mixture of spins (⟨S²⟩ is 0.48, against 0.00 for a pure singlet), and no energy is corrected for that.", "ωB97M-V": 0.66, "PBE0-D3(BJ)": 0.67, "r²SCAN-D4": 0.72, "B2GP-PLYP-D3(BJ)": 0.76, "CCSD(T)": 0.84}, {"member": "HfBr2", "note": "In ωB97M-V, HfBr2 is a mixture of spins (⟨S²⟩ is 0.19, against 0.00 for a pure singlet), and no energy is corrected for that.", "ωB97M-V": 1.35, "PBE0-D3(BJ)": 1.35, "r²SCAN-D4": 1.3, "B2GP-PLYP-D3(BJ)": 1.43, "CCSD(T)": 1.44}], "agreement": {"margin": 0.05, "all methods": {"on_each_member's_sign": {"agree": 3, "disagree": 0}, "on_each_pair's_order": {"agree": 3, "disagree": 0}}, "PBE0-D3(BJ) against ωB97M-V": {"on_each_member's_sign": {"agree": 3, "disagree": 0}, "on_each_pair's_order": {"agree": 3, "disagree": 0}, "mean_difference": 0.0733, "mean_absolute_difference_as_percent_of_the_mean_size": 10.5, "mean_absolute_difference_in_changes_between_members_as_percent_of_their_mean_size": 16.7}, "r²SCAN-D4 against ωB97M-V": {"on_each_member's_sign": {"agree": 3, "disagree": 0}, "on_each_pair's_order": {"agree": 3, "disagree": 0}, "mean_difference": 0.0967, "mean_absolute_difference_as_percent_of_the_mean_size": 18.6, "mean_absolute_difference_in_changes_between_members_as_percent_of_their_mean_size": 26.2}, "B2GP-PLYP-D3(BJ) against ωB97M-V": {"on_each_member's_sign": {"agree": 3, "disagree": 0}, "on_each_pair's_order": {"agree": 3, "disagree": 0}, "mean_difference": 0.0933, "mean_absolute_difference_as_percent_of_the_mean_size": 13.3, "mean_absolute_difference_in_changes_between_members_as_percent_of_their_mean_size": 1.6}, "CCSD(T) against ωB97M-V": {"on_each_member's_sign": {"agree": 2, "disagree": 0}, "on_each_pair's_order": {"agree": 1, "disagree": 0}, "mean_difference": 0.135, "mean_absolute_difference_as_percent_of_the_mean_size": 13.4, "mean_absolute_difference_in_changes_between_members_as_percent_of_their_mean_size": 13.0}}}, {"quantity": "the peak of the total cross section for ionisation by electrons, in Å²", "methods_and_checks": ["The binary-encounter-Bethe (BEB) model, on PySCF's Hartree–Fock orbitals with its threshold moved to DFT's ionisation energy, or on G₀W₀'s levels from ωB97X-D3(BJ). Both have core potentials beyond Ne. On 1 measured peak cross section of a transition metal's compound, BEB on Hartree–Fock's levels is off by 0.30 Å² (2.0%), but that is too few to judge."], "members": [{"member": "HfCp2", "note": "The singlet of HfCp2 lies too close to its triplet to be sure of its spin.", "BEB on Hartree–Fock's levels": 27.5, "BEB on G₀W₀'s levels": 31.4}, {"member": "HfCpBr", "note": "The methods disagree on the spin of HfCpBr: the triplet is lower in r²SCAN-D4, by up to 0.04 eV. The relaxed HfCpBr is taken as the singlet in every method. In ωB97M-V, HfCpBr is a mixture of spins (⟨S²⟩ is 0.48, against 0.00 for a pure singlet), and no energy is corrected for that.", "BEB on Hartree–Fock's levels": 19.8, "BEB on G₀W₀'s levels": 22.0}, {"member": "HfBr2", "note": "In ωB97M-V, HfBr2 is a mixture of spins (⟨S²⟩ is 0.19, against 0.00 for a pure singlet), and no energy is corrected for that.", "BEB on Hartree–Fock's levels": 12.8, "BEB on G₀W₀'s levels": 14.0}], "agreement": {"BEB on G₀W₀'s levels against BEB on Hartree–Fock's levels": {"on_each_member's_sign": {"agree": 3, "disagree": 0}, "on_each_pair's_order": {"agree": 3, "disagree": 0}, "mean_difference": 2.43, "mean_absolute_difference_as_percent_of_the_mean_size": 12.1, "mean_absolute_difference_in_changes_between_members_as_percent_of_their_mean_size": 18.4}}}, {"quantity": "the mean static electronic polarisability, in Å³", "methods_and_checks": ["ωB97M-V without its VV10 term, in PySCF, with all electrons in x2c-TZVPPall and diffuse functions. The polarisability is the electronic part alone, from the dipole in small static fields. The check that follows covers only the members that are marked as within it. On 16 measured polarisabilities (of hydrides, halides, three metallocenes and OsO4), ωB97M-V is off by a mean of 0.31 Å³ (3.6%), which passes the limit of 6% that was set beforehand, as do its trends."], "members": [{"member": "HfCp2", "note": "The singlet of HfCp2 lies too close to its triplet to be sure of its spin.", "ωB97M-V": 23.3}, {"member": "HfCpBr", "note": "The methods disagree on the spin of HfCpBr: the triplet is lower in r²SCAN-D4, by up to 0.04 eV. The relaxed HfCpBr is taken as the singlet in every method. In ωB97M-V, HfCpBr is a mixture of spins (⟨S²⟩ is 0.48, against 0.00 for a pure singlet), and no energy is corrected for that.", "ωB97M-V": 18.6}, {"member": "HfBr2", "note": "In ωB97M-V, HfBr2 is a mixture of spins (⟨S²⟩ is 0.19, against 0.00 for a pure singlet), and no energy is corrected for that.", "ωB97M-V": 14.6}]}]}